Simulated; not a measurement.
{"formula": "Rb2NaCrBr6", "space_group": "Fm-3m", "property": "effective masses", "method": {"name": "r²SCAN+U+rVV10 without spin–orbit coupling or phonons, as the bare bands' conductivity masses, averaged over each edge's carriers at 300 K", "program": "The DFT code and BoltzTraP2 26.3.1", "known_error": "We have no test on magnets, whose masses depend strongly on the functional and the U."}, "notes": ["The distance to the next band is the least at one k-point, among the states within 0.1 eV of the edge.", "The masses are averaged over magnetic domains.", "The moments are held in their order, which a real crystal may have lost at 300 K. Another order, even of nearly the same energy, can halve or double a heavy mass.", "These masses can depend strongly on the U, and with the same U two codes differed by a quarter in one of our tests. Real carriers in such a crystal may hop as small polarons, which are left out.", "The remaining notes are on the crystal's structure and ground state.", "In our tests on five chlorides and bromides, the gap in r²SCAN with a U was up to 1.5 eV too narrow.", "r²SCAN+U+rVV10 can choose the wrong magnetic order, or give one to a crystal that really has none."], "structure": {"cell": {"a": 10.657}, "sites": [["Rb", "8c", 0.25, 0.25, 0.25], ["Na", "4a", 0, 0, 0], ["Cr", "4b", 0.5, 0.5, 0.5], ["Br", "24e", 0.2645, 0, 0]], "relaxed_in": "r²SCAN+U+rVV10 (U = 1 eV on Cr)", "starting_structure": "a calculated one from the Alexandria database"}, "values": {"electron_mass_mₑ": 1.3, "electron_density_of_states_mass_mₑ": 1.4, "effective_density_of_conduction_states_at_300_K_per_cm3": 4.1e+19, "distance_to_the_next_conduction_band_of_its_spin_eV": 0.24, "hole_mass_mₑ": 1.6, "hole_density_of_states_mass_mₑ": 5.9, "effective_density_of_valence_states_at_300_K_per_cm3": 3.6e+20, "distance_to_the_next_valence_band_of_its_spin_eV": 0.0}, "ground_state": {"method": "r²SCAN+U+rVV10", "program": "dft", "energy_above_hull_meV_per_atom": 18, "magnetic_order": "antiferromagnetic"}, "notes_on_the_results": {"notes": ["Three bands of one spin meet at the valence top, to within 5 meV.", "The magnetic cell is twice as large as the crystal's primitive cell. That folds the bands, so the next band can be the same one, brought from another wavevector."]}, "run_times": {"this_property": ["r²SCAN+U+rVV10 single point with band energies, 6 runs (20 atoms, 64 k-points, spin-polarised): from 15 s (bands at 18 k-points) to 96 s (bands at 320 k-points) on 16 vCPUs (Intel Xeon), summing to 5.5 min.", "BoltzTraP2, band interpolation and Boltzmann transport (20 atoms, 24 bands, 370 irreducible k-points): 8 s on 4 vCPUs (Intel Xeon).", "Together these used 89 vCPU-minutes."]}}